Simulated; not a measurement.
{"material": "amorphous Si₈₄Ti₁₆ oxide", "family": "silicate glasses and oxynitrides", "design": {"base": "Si", "second": "Ti", "second_percent": 16, "third": null, "third_percent": 0, "fourth": null, "fourth_percent": 0, "nitrogen": 0}, "nominal_atomic_percent": {"O": 66.67, "Si": 28.0, "Ti": 5.33}, "method": "One cell of this glass, which learned potentials quenched from the melt and DFT then relaxed. One cell's values scatter about the glass's. Springs kept the hot anions from pairing. So fast a quench leaves more disorder than a real glass has, and the composition may really crystallise or unmix. VASP then calculated the cells in r²SCAN+rVV10 at one k-point, without spin. A cell counts as relaxed if no force is over 0.15 eV/Å. A learned potential proposes how the ions follow a strain or a field, and directions in which it slides are pinned. That can leave one cell's modulus a fifth too high. The moduli are Voigt's averages, an upper bound. Neighbours are counted within 1.32 times the cation's usual distance to its three nearest anions, and their means are over the cations. The mean bond length averages each kind of bond's median. The formation energy is from the elements' crystals and molecules, whose runs had their own cutoff and k-meshes, with no correction. The electrons' responses are plain r²SCAN's. The spectrum is of independent electrons on a finer mesh, with the empty bands raised by HSE06's shift. Tauc's line is fitted where α is 30,000 to 100,000 per cm, and no gap is given where it ends well below the cells' lowest transitions. The index is at 633 nm, from ε∞ in a finite field, with that spectrum's dispersion.", "check_against_measurements": {"summary": "Against measurements on dense films and bulk glasses of oxides and oxynitrides, this method's mean error, and its root-mean-square error in a change, were: density 1% low and 5% (45 cases); Young's modulus 18% low and 21% (29 cases); index 1% high and 3% (34 cases); dielectric constant κ 3% low and 37% (76 cases); Tauc gap 13% low and 23% (31 cases, and 1 with no value). Over amorphous materials of all sorts, they were 1% high and 2% for 50 bond lengths, and 1% high and 13% for 53 coordination numbers. No formation energy or thermal conductivity was compared.", "properties": {"density": {"bar": "met", "least_change_taken_as_resolved": "12%"}, "Young's modulus": {"bar": "missed, with an error in a change of 21% (23% among films), against a bar of 11% and 64% for predicting no change", "least_change_taken_as_resolved": "26%"}, "refractive index": {"bar": "missed, with an error in a change of 4.1% among films, against a bar of 3.5% and 19% for predicting no change", "least_change_taken_as_resolved": "7%"}, "dielectric constant κ": {"bar": "missed, with an error in a change of 37% (45% among films), against a bar of 15% and 90% for predicting no change", "least_change_taken_as_resolved": "57%"}, "Tauc gap": {"bar": "missed, with an error in a change of 23%, against a bar of 9% and 39% for predicting no change", "least_change_taken_as_resolved": "26%"}, "mean bond length": {"bar": "missed, with an error in a change of 2.7% among films, against a bar of 2% and 22% for predicting no change", "least_change_taken_as_resolved": "4%"}, "mean coordination number": {"bar": "missed, with an error in a change of 13% (15% among films), against a bar of 10% and 69% for predicting no change", "least_change_taken_as_resolved": "17%"}}}, "atoms_in_the_cell": {"O": 66, "Si": 28, "Ti": 5}, "density_g_per_cm3": 2.462, "youngs_modulus_gpa": 69.328, "mean_coordination": 4.091, "mean_bond_length_angstrom": 1.655, "formation_energy_ev_per_atom": -2.995, "static_dielectric_constant": 4.73, "refractive_index": 1.576, "tauc_gap_ev": 5.38, "bulk_modulus_gpa": 41.342, "shear_modulus_gpa": 28.401, "electronic_dielectric_constant": 2.439, "hse06_gap_between_levels_at_gamma_ev": 4.733, "failures": [], "structure_from_the_learned_potential": {"cubic_cell_side_angstrom": 11.184, "positions_angstrom": {"O": [[2.188, 5.576, 8.201], [0.027, 9.906, 3.065], [7.07, 0.454, 4.09], [0.046, 7.488, 7.291], [5.104, 11.113, 2.679], [5.954, 2.494, 2.563], [1.506, 9.02, 5.451], [6.313, 5.113, 10.747], [4.266, 4.383, 2.462], [1.74, 4.876, 2.891], [4.584, 0.623, 8.44], [4.54, 8.624, 0.789], [6.642, 6.408, 6.122], [7.302, 7.613, 10.658], [3.786, 9.56, 9.677], [0.285, 6.463, 4.432], [2.165, 0.256, 1.334], [8.426, 9.599, 3.249], [7.662, 0.567, 1.783], [1.388, 0.273, 4.517], [4.232, 1.083, 10.944], [1.732, 4.985, 10.732], [7.442, 8.578, 8.184], [5.188, 6.917, 7.968], [0.005, 4.379, 7.171], [1.976, 8.862, 0.425], [10.566, 5.148, 2.233], [1.667, 3.139, 8.856], [2.346, 3.615, 6.362], [8.196, 3.422, 9.857], [11.036, 3.876, 4.563], [9.088, 3.173, 1.128], [10.287, 10.99, 5.706], [8.443, 5.747, 0.919], [9.803, 2.296, 6.353], [8.486, 9.96, 10.116], [2.437, 10.519, 7.66], [7.965, 7.046, 3.887], [9.576, 8.468, 5.32], [4.729, 4.491, 6.823], [4.206, 2.915, 4.652], [0.847, 7.217, 9.753], [0.243, 9.625, 8.89], [3.519, 6.854, 2.456], [5.307, 8.538, 3.341], [8.807, 0.407, 7.98], [6.779, 0.671, 9.835], [6.072, 6.695, 1.626], [3.907, 10.458, 5.094], [6.893, 9.091, 5.322], [8.918, 4.767, 5.865], [5.556, 2.911, 9.559], [9.327, 1.198, 10.465], [3.348, 7.012, 10.239], [6.845, 4.792, 8.207], [9.816, 0.768, 3.439], [10.818, 3.374, 10.429], [2.025, 2.523, 0.202], [1.78, 0.368, 9.946], [3.434, 5.446, 4.748], [9.593, 7.737, 9.357], [6.112, 4.51, 4.382], [4.906, 9.482, 7.281], [8.324, 4.411, 3.251], [2.654, 9.461, 3.173], [0.227, 0.816, 7.844]], "Si": [[10.22, 3.826, 5.984], [5.184, 3.557, 3.497], [9.09, 4.616, 1.876], [5.297, 1.325, 9.711], [8.423, 0.019, 3.135], [8.187, 8.459, 9.616], [2.608, 1.038, 11.173], [10.041, 0.826, 6.978], [4.859, 7.668, 2.045], [6.725, 4.035, 9.617], [1.164, 10.924, 8.594], [6.318, 0.964, 2.633], [1.542, 4.186, 7.631], [8.207, 8.516, 4.462], [3.943, 10.325, 8.247], [5.808, 5.587, 7.276], [2.068, 6.186, 9.709], [10.994, 11.081, 4.215], [11.065, 8.044, 8.801], [2.376, 10.128, 4.65], [3.699, 4.108, 5.655], [7.031, 6.304, 0.389], [0.292, 5.081, 3.558], [3.39, 8.518, 10.842], [1.237, 3.49, 10.384], [8.335, 0.283, 9.561], [3.218, 5.424, 3.126], [9.363, 2.786, 10.774]], "Ti": [[0.083, 7.864, 5.55], [1.527, 9.858, 1.881], [6.158, 8.194, 7.041], [7.689, 5.392, 4.649], [5.449, 10.083, 4.2]]}}, "structure_relaxed_by_dft": {"cubic_cell_side_angstrom": 11.197, "positions_angstrom": {"O": [[2.191, 5.623, 8.214], [0.02, 9.941, 3.061], [7.075, 0.464, 4.099], [0.081, 7.521, 7.288], [5.118, 11.084, 2.696], [5.934, 2.47, 2.55], [1.493, 9.04, 5.407], [6.349, 5.061, 10.811], [4.272, 4.397, 2.449], [1.759, 4.866, 2.967], [4.606, 0.598, 8.428], [4.556, 8.652, 0.793], [6.649, 6.402, 6.139], [7.326, 7.569, 10.656], [3.822, 9.562, 9.674], [0.25, 6.45, 4.459], [2.169, 0.316, 1.351], [8.428, 9.615, 3.273], [7.664, 0.549, 1.784], [1.387, 0.298, 4.506], [4.245, 1.055, 10.938], [1.673, 5.017, 10.727], [7.399, 8.594, 8.205], [5.174, 6.902, 7.975], [0.002, 4.415, 7.183], [1.991, 8.935, 0.397], [10.611, 5.127, 2.24], [1.687, 3.175, 8.841], [2.347, 3.693, 6.344], [8.224, 3.394, 9.867], [11.03, 3.864, 4.589], [9.116, 3.174, 1.129], [10.307, 11.029, 5.72], [8.458, 5.753, 0.969], [9.797, 2.316, 6.401], [8.495, 9.935, 10.141], [2.424, 10.52, 7.683], [7.971, 7.053, 3.894], [9.58, 8.494, 5.346], [4.767, 4.468, 6.825], [4.21, 2.935, 4.644], [0.849, 7.276, 9.761], [0.206, 9.665, 8.895], [3.507, 6.867, 2.434], [5.285, 8.522, 3.371], [8.833, 0.391, 8.011], [6.789, 0.629, 9.848], [6.071, 6.709, 1.627], [3.893, 10.471, 5.089], [6.893, 9.094, 5.333], [8.912, 4.783, 5.903], [5.588, 2.883, 9.562], [9.33, 1.162, 10.511], [3.339, 7.03, 10.281], [6.858, 4.811, 8.258], [9.817, 0.785, 3.449], [10.849, 3.314, 10.43], [2.081, 2.56, 0.163], [1.775, 0.373, 9.971], [3.51, 5.488, 4.745], [9.59, 7.735, 9.305], [6.135, 4.509, 4.348], [4.866, 9.462, 7.244], [8.382, 4.397, 3.286], [2.65, 9.51, 3.13], [0.232, 0.844, 7.866]], "Si": [[10.218, 3.841, 6.015], [5.189, 3.559, 3.477], [9.125, 4.608, 1.895], [5.316, 1.295, 9.708], [8.429, 0.024, 3.147], [8.185, 8.441, 9.615], [2.622, 1.056, 11.181], [10.056, 0.838, 7.003], [4.857, 7.683, 2.045], [6.751, 4.014, 9.647], [1.156, 10.953, 8.613], [6.317, 0.942, 2.636], [1.546, 4.236, 7.628], [8.214, 8.524, 4.48], [3.94, 10.322, 8.24], [5.826, 5.576, 7.297], [2.054, 6.224, 9.727], [11.003, 11.111, 4.219], [11.072, 8.078, 8.793], [2.366, 10.157, 4.618], [3.723, 4.135, 5.65], [7.046, 6.287, 0.411], [0.291, 5.066, 3.59], [3.404, 8.548, 10.858], [1.245, 3.503, 10.372], [8.35, 0.249, 9.588], [3.235, 5.443, 3.129], [9.387, 2.757, 10.793]], "Ti": [[0.077, 7.882, 5.547], [1.511, 9.922, 1.85], [6.13, 8.184, 7.048], [7.705, 5.394, 4.654], [5.444, 10.069, 4.226]]}}, "run_times": ["melt and quench on the learned potential PET-MAD-S 1.6 (with VASP's single points, to correct its pressure), 6 runs (99 to 102 atoms): 3,341 to 6,686 s each on 4 vCPUs (AMD EPYC, Intel Xeon).", "r²SCAN+rVV10 relaxation in VASP, 6 runs (99 to 102 atoms): 630 to 1,566 s each on 16 vCPUs (AMD EPYC, Intel Xeon).", "r²SCAN response to a field in VASP, 4 runs (99 to 102 atoms): 742 to 2,095 s each on 16 vCPUs (AMD EPYC, Intel Xeon).", "r²SCAN+rVV10 force constants in VASP, 4 runs (99 to 102 atoms): 729 to 993 s each on 16 vCPUs (AMD EPYC).", "r²SCAN+rVV10 elastic constants in VASP, 6 runs (99 to 102 atoms): 764 to 2,666 s each on 16 vCPUs (AMD EPYC, Intel Xeon).", "HSE06 levels in VASP, 4 runs (99 to 102 atoms): 142 to 205 s each on 16 vCPUs (AMD EPYC, Intel Xeon).", "r²SCAN optical spectrum in VASP, 4 runs (99 to 102 atoms): 372 to 1,116 s each on 16 vCPUs (AMD EPYC, Intel Xeon).", "r²SCAN response to a field in VASP (again, by damped steps, as the Born charges had missed their sum rule), 2 runs (99 to 102 atoms): 2,540 to 3,065 s each on 16 vCPUs (AMD EPYC)."]}